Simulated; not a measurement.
{"formula": "Ba2EuSbO6", "space_group": "C2/m", "property": "the electronic and static permittivities, Born charges and optical vibrations at Γ", "method": {"name": "the dielectric response, starting from the crystal as relaxed in HSE06", "program": "our DFT code", "run_in": "HSE06", "as_run": ["Our DFT code calculated the response to a field and the vibrations at Γ by perturbation theory in HSE06, for the relaxed crystal, in its magnetic order. The force constants come from a coarser k-mesh than usual, on which soft polar vibrations come out too soft."], "by_quantity": ["birefringence: HSE06, of the electrons alone, at long wavelengths; in size", "refractive index: HSE06, of the electrons alone, at long wavelengths"], "in_general": "Perturbation theory gives the electronic permittivity and, except in most magnets, the Born charges. Where it can't take the ground state's functional, another stands in. Harmonic vibrations give the ions' part. Against measurements, r²SCAN's electronic permittivity was typically 5% off (HSE06's 2%), at worst 31% high or 66% low, and the top frequency 3%. Across 120 crystals, r²SCAN's static permittivity was typically 4% off below 20, and 21% above. Our DFT code gives the electrons' response and force constants. A repeat uses VASP. Our own scripts take slopes where runs give only forces or Berry phases, impose symmetry and sum rules, find the modes, and apply Gonze and Lee's formulas.", "caveats": ["In our test on EuS, HSE06's electronic permittivity was about two fifths above the measured one."]}, "notes": ["Our DFT code calculated the response to a field and the vibrations at Γ by perturbation theory in HSE06, for the relaxed crystal, in its magnetic order. The force constants come from a coarser k-mesh than usual, on which soft polar vibrations come out too soft.", "In our test on EuS, HSE06's electronic permittivity was about two fifths above the measured one."], "values": {"electronic_permittivity": 3.88, "static_permittivity": 23.2, "refractive_index": 1.971, "birefringence": 0.007, "lowest_optical_vibration_at_Γ_in_cm⁻¹": 25, "highest_vibration_at_Γ_without_the_longitudinal_shift_in_cm⁻¹": 756, "highest_vibration_at_Γ_with_the_longitudinal_shift_in_cm⁻¹": 756}, "structure": {"cell": {"a": 10.365, "b": 6.004, "c": 6.012, "beta": 125.16}, "sites": [["Ba", "4i", 0.2494, 0, 0.7474], ["Eu", "2a", 0, 0, 0], ["Sb", "2d", 0, 0.5, 0.5], ["O", "4i", 0.267, 0, 0.2294], ["O", "8j", 0.0202, 0.2662, 0.2874]], "relaxed_in": "HSE06", "starting_structure": "a measured one from the Crystallography Open Database"}, "notes_on_the_results": {"notes": ["Electronic permittivity ε∞, with the ions held: 3.87 along b, and from 3.88 to 3.90 in the plane of a and c, with a mean of 3.88. Well below the gap and above the vibrations, the mean gives a refractive index of 1.971, and the birefringence is 0.007.", "Born charges in e, as means over directions: Ba +2.72, Eu +4.27, Sb +5.06, O1 −2.46 (principal values −3.45, −2.00 and −1.92), O2 −2.46 (principal values −3.46, −1.98 and −1.95).", "Static permittivity, with the ions free and the cell held: 24.8 along b, and from 21.5 to 23.3 in the plane of a and c, with a mean of 23.2. Of the 19.3 that the ions add to the mean, 3.90 comes from the vibration at 98 cm⁻¹ (kinetic energy 56% Ba, 20% O, 14% Sb and 10% Eu), 3.33 from that at 102 cm⁻¹ (56% Ba, 19% O, 14% Sb and 11% Eu) and 2.66 from that at 110 cm⁻¹ (57% Ba, 17% O, 14% Sb and 13% Eu). The polar vibrations' mean frequency, weighted by what each adds and taken over inverse squares, is 130 cm⁻¹.", "Optical vibrations at Γ, without the longitudinal shift, run from 25 to 756 cm⁻¹, and number 27. The lowest one's kinetic energy is 99% O, and the highest one's 100% O. With the field that a long polar wave brings, the polar vibrations reach 706 cm⁻¹ at most, so the highest frequency is still the 756 of one that isn't polar."]}, "run_times": {"this_calculation": ["Our DFT code, HSE06 DFPT Γ-point phonons with their ground state (20 atoms, 15 k-points, spin-polarised): 76 min on 32 vCPUs (AMD EPYC).", "Our DFT code, HSE06 single point (20 atoms, 30 k-points, spin-polarised): 60 s on 16 vCPUs (AMD EPYC).", "Our DFT code, HSE06 DFPT permittivity and Born charges with their ground state (20 atoms, 30 k-points, spin-polarised): 23 min on 32 vCPUs (AMD EPYC).", "Together these used 53 vCPU-hours."]}}